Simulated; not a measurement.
{"formula": "La6Sn2Si", "space_group": "Amm2", "property": "plasma frequency and Fermi velocity", "method": {"name": "r²SCAN", "program": "The DFT code and BoltzTraP2 26.3.1", "known_error": "In our tests on 28 metals, its plasma frequencies missed the measured ones by 13% in the median and were mostly too high, most of all in the magnets Fe and FeSn, at 1.7 and 2.6 times the measured."}, "notes": ["BoltzTraP2 interpolated the bands from 840 irreducible k-points. The sums over the Fermi surface are at 300 K, without spin–orbit coupling. The plasma frequency is Drude's, unscreened. All electrons are taken to have one mean free path λ, which isn't calculated. Correlations that make electrons heavier are left out.", "These are the figures of the magnetic order that is given, and can change much with that order."], "caution": "The crystal's structure or ground state is in some doubt; see the notes after the results.", "values": {"plasma_frequency_eV": 1.98, "rms_fermi_velocity_1e5_m_per_s": 2.62, "resistivity_times_mean_free_path_1e-16_ohm_m2": 34.9, "spin_polarisation_of_current_percent": 5}, "structure": {"cell": {"a": 4.535, "b": 14.713, "c": 8.687}, "sites": [["La", "2a", 0, 0, 0], ["La", "2b", 0.5, 0, 0.2673], ["La", "4d", 0, 0.1052, 0.5867], ["La", "4e", 0.5, 0.2007, 0.9264], ["Sn", "4d", 0, 0.1816, 0.2185], ["Si", "2b", 0.5, 0, 0.7614]], "relaxed_in": "r²SCAN", "starting_structure": "a calculated one from the Alexandria database"}, "ground_state": {"method": "r²SCAN", "program": "dft", "energy_above_hull_meV_per_atom": 40, "magnetic_order": "ferromagnetic", "kind_of_order_is_decided_in_this_method": false}, "notes_on_the_results": {"notes": ["The resistivity times λ is 32.2 × 10⁻¹⁶ Ω m² along a, 35.7 along b and 37.0 along c, with a harmonic mean of 34.9.", "The mean plasma frequency is 1.44 eV for the majority spin and 1.36 eV for the minority spin, which add in squares. In these sums the two spins have 0.44 and 0.27 states per eV and atom, with root-mean-square velocities of 2.41 and 2.92 × 10⁵ m/s. With one relaxation time, the current's spin polarisation is 5%, in favour of the majority spin.", "The remaining notes are on the crystal's structure and ground state.", "Started from a learned potential's guess instead, DFT relaxes the crystal into another form, with space group P-62m and 33.39 Å³ per atom, which is 40 meV per atom lower.", "The crystal lies 40 meV per atom above another structure of this formula, one from Alexandria in space group P-62m.", "The magnetic order is undecided, since a rougher run with opposed spins, which are slight within the atomic spheres, ended near or below parallel spins and wasn't followed up. DFT often gives a metal weak moments that the real one lacks, so this one's may not be real."]}, "run_times": {"this_property": ["r²SCAN single point with band energies, 7 runs (9 atoms, 324 k-points, spin-polarised): from 97 s (bands at 139 k-points) to 3.9 min (bands at 840 k-points) on 16 vCPUs (AMD EPYC), summing to 17 min.", "BoltzTraP2, band interpolation and Boltzmann transport, 4 runs (9 atoms, 13 bands): from 3 s (325 irreducible k-points) to 7 s (840 irreducible k-points) on 4 vCPUs (AMD EPYC), summing to 19 s.", "Together these used 4.7 vCPU-hours."]}}